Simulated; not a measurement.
{"formula": "SrIn2O4", "space_group": "Fd-3m", "property": "effective masses", "method": {"name": "r²SCAN without spin–orbit coupling or phonons, as the bare bands' conductivity masses, averaged over each edge's carriers at 300 K", "program": "The DFT code and BoltzTraP2 26.3.1", "known_error": "We have no test on bands as narrow as its holes', whose masses depend strongly on the functional, and whose real carriers often hop as small polarons, while in our tests the electrons' masses of 12 semiconductors were 8% off HSE06's."}, "notes": ["The distance to the next band is the least at one k-point, among the states within 0.1 eV of the edge.", "The remaining notes are on the crystal's structure and ground state.", "The gap of an oxide of Zn, Cd, In or tetravalent Sn in r²SCAN is often half the real one."], "values": {"electron_mass_mₑ": 0.31, "electron_density_of_states_mass_mₑ": 0.31, "effective_density_of_conduction_states_at_300_K_per_cm3": 4.3e+18, "conduction_bottom_at": "Γ", "distance_to_the_next_conduction_band_eV": 3.77, "hole_mass_mₑ": 4.5, "hole_density_of_states_mass_mₑ": 17, "effective_density_of_valence_states_at_300_K_per_cm3": 1.7e+21, "valence_top_at": "L", "distance_to_the_next_valence_band_eV": 0.0}, "structure": {"origin_choice": 2, "cell": {"a": 9.471}, "sites": [["Sr", "8a", 0.125, 0.125, 0.125], ["In", "16d", 0.5, 0.5, 0.5], ["O", "32e", 0.2681, 0.2681, 0.2681]], "relaxed_in": "r²SCAN", "starting_structure": "a calculated one from the Alexandria database"}, "ground_state": {"method": "r²SCAN", "program": "dft", "energy_above_hull_meV_per_atom": 60, "magnetic_order": "none"}, "notes_on_the_results": {"notes": ["Two bands meet at the valence top.", "The remaining notes are on the crystal's structure and ground state.", "The crystal lies 60 meV per atom above another structure of this formula, a measured one (COD 2002261) in space group Pnma."]}, "run_times": {"this_property": ["r²SCAN single point with band energies, 2 runs (14 atoms, 4×4×4 k-mesh): 14 s (bands at 21 k-points) and 16 s (bands at 16 k-points) on 4 vCPUs (AMD EPYC).", "r²SCAN single point with band energies, 4 runs (14 atoms, 4×4×4 k-mesh): from 9 s (bands at 92 k-points) to 21 s (bands at 320 k-points) on 16 vCPUs (AMD EPYC), summing to 54 s.", "BoltzTraP2, band interpolation and Boltzmann transport (14 atoms, 9 bands, 262 irreducible k-points): 8 s on 4 vCPUs (Intel Xeon).", "Together these used 17 vCPU-minutes."]}}